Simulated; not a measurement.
{"formula": "MgCuAl2", "space_group": "Cmcm", "property": "Seebeck coefficient against doping and temperature", "of": {"carriers": "holes"}, "method": {"name": "Boltzmann equation at a constant relaxation time, on HSE06's bands with spin–orbit coupling, as our own script fitted them to its levels and r²SCAN's", "program": "The DFT code and BoltzTraP2 26.3.1", "known_error": "In our tests on five undoped semimetals at 300 K, it had the wrong sign in two, and missed the measured coefficients by 8 to 79 μV/K, while it gave another, Fe₂VAl, a false gap of about 1 eV. In later tests with the DFT code on ScAs and WSi₂, whose bands overlap by over 1 eV, it had the right signs, and missed their small coefficients by up to 7 μV/K. Our only test on a doped crystal whose bands overlap by over 0.1 eV in r²SCAN was Cu₃SbSe₄, which is really a semiconductor, and there it missed measured coefficients by up to 370 μV/K."}, "notes": ["Each mass is that of one parabolic band with as many holes and the same conductivity or Seebeck coefficient. Those are of the holes alone, and count the undoped crystal's own among them. The Seebeck mass is null where no such band was found.", "The values without an axis are for grains of all orientations side by side.", "While one sign of carrier conducts, the coefficient depends on how the relaxation time changes with energy, and not on its length. The second set of values has scattering in proportion to the density of states, which in doped crystals missed measurements by more, nearly always falling short, and sometimes had the wrong sign. Among undoped semimetals it had the measured sign in CoSi, NbP, NbAs, TaAs and ScAs, but on r²SCAN's bands not in Fe₂VAl.", "Doping only moves the Fermi level in the static crystal's bands, which is crude at 10²¹ per cm³. Phonon drag and polarons are left out, and whether the crystal can be so doped or so heated isn't calculated."], "caution": "Some of these results are doubtful; see the notes after them.", "structure": {"cell": {"a": 3.989, "b": 9.224, "c": 7.052}, "sites": [["Mg", "4c", 0, 0.0653, 0.25], ["Cu", "4c", 0, 0.7807, 0.25], ["Al", "8f", 0, 0.3548, 0.0554]], "relaxed_in": "r²SCAN", "starting_structure": "a measured one from the Crystallography Open Database"}, "values": {"seebeck_coefficient_microvolt_per_K": null}, "ground_state": {"method": "r²SCAN", "program": "dft", "energy_above_hull_meV_per_atom": 0, "magnetic_order": "none"}, "notes_on_the_results": {"notes": ["The fit to HSE06's levels misses by more than our check allows. The interpolation misses further points by about 34 meV, which is more than our check allows. So the figures are only a guide, and aren't counted as this crystal's values.", "The bands are r²SCAN's, corrected by a fit to HSE06's own levels at 93 k-points. Near the edges the fit misses a point that is left out of it by about 43 meV, on average.", "The bands have an overlap of 3.49 eV, against an overlap of 3.21 eV in r²SCAN with spin–orbit coupling. A narrow gap or an overlap can change much with the method, and these results with it.", "Within 0.3 eV of their top, the valence bands have maxima at a point near k = (0, 0.77, 0) (2 valleys), at a point near k = (0, 0.94, 0) (2 valleys, 0.04 eV lower), at a point near k = (0, 0.54, 0) (2 valleys, 0.10 eV lower), at a point near k = (0.01, 0.64, 0) (2 valleys, 0.16 eV lower) and further off at other points. Here k is in the reciprocal axes of the conventional cell. Valleys with a barrier of under 15 meV between them count as one.", "BoltzTraP2 interpolated the bands from 836 k-points that symmetry leaves distinct, and misses further points in and around the overlap by about 34 meV.", "If the real crystal has a gap, even HSE06 may leave it too narrow or closed, since the structure was relaxed without one, which can move the bonds that set it.", "The undoped crystal's own electrons and holes change the coefficient by 10 μV/K or more up to 10²¹ per cm³ at 300 K, up to 10²¹ at 600 K and up to 10²¹ at 900 K, and the second set's often at heavier doping and lower temperature too. Those values hang on the overlap, and on giving electrons and holes the same relaxation time.", "The undoped values hang on the overlap, and the coefficient above all on the assumption that electrons and holes have the same relaxation time. At 300, 600 and 900 K the two sets disagree even in its sign, so the bands alone don't settle it.", "The highest power factor is sought among the dopings of 10¹⁷ to 10²¹ per cm³ that give the coefficient the carriers' own sign, and leave the Fermi level within 0.5 eV of the overlap. At 600 and 900 K it is still rising at one of those limits. At 300, 600 and 900 K its coefficient is under 100 μV/K in size, so the carriers' own conduction of heat would leave a poor thermoelectric."]}, "run_times": {"this_property": ["r²SCAN+SOC single point with band energies, 11 runs (8 atoms, 480 k-points): from 11 s (bands at 16 k-points) to 24 s (bands at 138 k-points) on 16 vCPUs (AMD EPYC), summing to 3.4 min.", "Gaussian-process model of a hybrid's correction to the bands, 5 runs: 1 to 2 s each on 4 vCPUs (AMD EPYC), summing to 8 s.", "HSE06+SOC single point with band energies, 4 runs (8 atoms, 48 k-points, light settings): from 4.4 min (bands at 18 k-points) to 6.2 min (bands at 22 k-points) on 16 vCPUs (AMD EPYC), summing to 21 min.", "BoltzTraP2, band interpolation and Boltzmann transport (8 atoms, 13 bands, 836 irreducible k-points): 39 s on 4 vCPUs (AMD EPYC).", "BoltzTraP2, band interpolation and search for valleys (8 atoms, 13 bands, 836 irreducible k-points): 32 s on 4 vCPUs (AMD EPYC).", "Together these used 6.6 vCPU-hours."]}}